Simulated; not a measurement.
{"formula": "HfS2", "space_group": "Fd-3m", "property": "point defect", "of": {"defect": "interstitial Li"}, "method": {"name": "HSE06 supercell at one k-point, with the atoms held where r²SCAN left them after a search in PBEsol, and corrected for its size", "program": "VASP 6.6.1, with our DFT code for the band gap and the permittivities, and pydefect 0.10.1 for the correction"}, "notes": ["Charges from +1 to −1 were calculated, in a supercell of 48 atoms whose images lie 10.4 Å apart. There, at one mean-value k-point, away from Γ, VASP relaxed eight defect structures with PBEsol, and then, with r²SCAN, the best at each charge that the defect held. A relaxation stops, often at its first step in the second functional, once it is predicted to gain under 4 meV more in the first or 8 meV in the second, and that gain is counted. One that runs out of steps may have up to 50 meV left. The size correction (after Kumagai and Oba) uses a static permittivity of 34.", "Only its likeliest places were calculated, so a lower one may have been missed. Only the nearest neighbours are listed, so longer bonds may be left out.", "A shallow level's depth isn't the hybrid's own, since the model takes its mass and permittivity from the study in r²SCAN."], "caution": "Some of these results are doubtful; see the notes after them.", "structure": {"origin_choice": 2, "cell": {"a": 10.359}, "sites": [["Hf", "16c", 0, 0, 0], ["S", "32e", 0.246, 0.246, 0.246]], "relaxed_in": "r²SCAN", "starting_structure": "a calculated one from the Alexandria database"}, "values": {"host_band_gap_eV": 1.43, "stable_charges": [1, 0], "transition_levels": [{"charges": "+1/0", "above_valence_band_eV": 1.43, "below_conduction_band_eV": 0.0, "kind": "shallow donor"}]}, "ground_state": {"method": "r²SCAN", "program": "our DFT code", "energy_above_hull_meV_per_atom": 9, "magnetic_order": "none"}, "notes_on_the_results": {"notes": ["VASP then ran HSE06 on two of the defect's structures and on the perfect cell, with the atoms held. Those are the states that were stable in r²SCAN or might become so, and the hybrid hasn't tested any other charge. The valence-band top is the perfect cell's highest level, moved by r²SCAN's step from its k-point to the true top, and the gap of 1.4 eV is HSE06's by our DFT code. These values leave out spin–orbit coupling, which narrows the ground state's gap by 0.05 eV.", "As the Fermi level rises through the gap, the defect's charge goes from +1 to 0. (+1/0) is shallow: no deeper state of its electron was found, and a hydrogen-like model with a calculated band mass of 0.37 free-electron masses binds it by under 0.01 eV. No negative state was found to be stable in the gap.", "Counting from the valence-band top, the study from r²SCAN's energies, in the same gap, has (+1/0) shallow, under 0.01 eV from the conduction-band bottom by a hydrogen-like model.", "At a charge of +1, it has 4 S at 2.37 Å.", "In HSE06 some of the charge is in a band at a charge of 0, so that state is left out.", "These further numbers aren't settled. A state at a charge of 0 isn't counted, since some of the charge is in a band. If it is counted, then by HSE06's own states, at +1 and 0, (+1/0) lies 0.34 eV inside the conduction band. The energy of so spread an electron depends on the cell. At its one k-point, the perfect crystal's lowest empty level lies 0.53 eV above the conduction-band bottom, and the electron gains up to 0.12 eV by exchange with itself.", "The remaining notes are on the crystal's structure and ground state.", "The crystal lies 9 meV per atom above another structure of this formula, one from the Materials Project in space group P-3m1.", "At its size, the gap in r²SCAN is typically 20 to 40% too narrow, by our tests, and can be under half the real one."], "on_the_method": {"known_error": "This sort of defect wasn't checked systematically, but donors' levels deeper than 0.1 eV were 0.3 eV from measured ones on average, and anion vacancies' 0.5 eV."}}, "run_times": {"this_property": ["Our DFT code, HSE06 single point (12 atoms, 4×4×4 k-mesh): 33 s on 16 vCPUs (AMD EPYC).", "Our DFT code, r²SCAN single point with band energies (12 atoms, 4×4×4 k-mesh, bands at 4 k-points): 11 s on 4 vCPUs (AMD EPYC).", "Our DFT code, r²SCAN DFPT Γ-point phonons, permittivity and Born charges with their ground state (12 atoms, 5×5×5 k-mesh, further k-points of its own for the field's response): 56 s on 16 vCPUs (AMD EPYC).", "pydefect, finite-size charge corrections, 9 runs: 2 to 3 s each on 4 vCPUs, summing to 21 s.", "Its runs, timed or not, include those on the perfect crystal, and the semilocal search for the defect's structures."]}}